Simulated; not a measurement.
{"formula": "RbBiCr4O14", "space_group": "P2_1/c", "property": "relaxed structure and formation energy", "method": {"name": "r²SCAN", "program": "dft", "known_error": "On oxides and halides in our tests, it missed measured formation enthalpies by 0.07 eV per atom and volumes by 1% on average. Its competing phases and elements may have used any of our builds. Put on one zero, their energies agreed within 0.13 meV per atom in nine of ten, but about one magnetic run in fifty ended in another state."}, "notes": ["The values with spin–orbit coupling rest on a further run, with no atom moved. All the others leave it out. In our tests on four compounds of Pb, formation energies lay 0.12 eV per atom below measured enthalpies on average without the coupling, and 0.03 below with it.", "The hull is built from a list of measured and predicted phases of these elements, in the same method. Most of those were relaxed by a learned potential and then loosely by DFT, which in a few left the potential's cell as it was.", "In our tests the cohesive energies of 22 transition metals missed by 0.4 eV per atom on average, and a compound carries its elements' errors in proportion.", "Without spin–orbit coupling, which lowers free atoms of Tl, Pb, Bi and Po, the cohesive energy is too high.", "A label such as Cr1 counts that element's sites, in the structure's order.", "Our list of phases has no other structure of this formula, so none was compared."], "structure": {"cell": {"a": 8.88, "b": 17.04, "c": 8.3, "beta": 91.71}, "sites": [["Rb", "4e", -0.0029, 0.1234, 0.2639], ["Bi", "4e", 0.4913, 0.1245, 0.2911], ["Cr", "4e", 0.2341, 0.0518, 0.6315], ["Cr", "4e", 0.2695, 0.7033, 0.8377], ["Cr", "4e", 0.2846, 0.1845, 0.9159], ["Cr", "4e", 0.2984, 0.5589, 0.5871], ["O", "4e", 0.0566, 0.0476, 0.6387], ["O", "4e", 0.1267, 0.7066, 0.9466], ["O", "4e", 0.126, 0.2217, 0.8736], ["O", "4e", 0.1637, 0.5176, 0.4907], ["O", "4e", 0.2243, 0.6444, 0.6706], ["O", "4e", 0.2794, 0.1, 0.4705], ["O", "4e", 0.3035, 0.5369, 0.1335], ["O", "4e", 0.2933, 0.1607, 0.1086], ["O", "4e", 0.308, 0.7071, 0.2755], ["O", "4e", 0.3096, 0.1007, 0.7994], ["O", "4e", 0.3663, 0.5016, 0.7269], ["O", "4e", 0.4099, 0.6643, 0.9348], ["O", "4e", 0.4172, 0.2449, 0.8711], ["O", "4e", 0.4299, 0.5839, 0.4642]], "relaxed_in": "r²SCAN", "before_relaxation": {"source": "a measured one from the Crystallography Open Database", "space_group": "P2_1/c", "cell": {"a": 8.813, "b": 17.069, "c": 8.34, "beta": 91.47}, "sites": [["Rb", "4e", 0.0016, 0.1233, 0.2536], ["Bi", "4e", 0.4971, 0.1241, 0.2883], ["Cr", "4e", 0.2304, 0.0529, 0.6312], ["Cr", "4e", 0.2635, 0.7043, 0.8349], ["Cr", "4e", 0.2881, 0.1841, 0.9172], ["Cr", "4e", 0.2945, 0.5584, 0.5894], ["O", "4e", 0.0502, 0.0502, 0.6404], ["O", "4e", 0.1189, 0.7071, 0.9438], ["O", "4e", 0.1277, 0.2223, 0.8766], ["O", "4e", 0.1588, 0.5151, 0.5002], ["O", "4e", 0.2185, 0.6465, 0.6653], ["O", "4e", 0.2751, 0.102, 0.4715], ["O", "4e", 0.2972, 0.5366, 0.1315], ["O", "4e", 0.2997, 0.1602, 0.1113], ["O", "4e", 0.3019, 0.7045, 0.2745], ["O", "4e", 0.3098, 0.1001, 0.7999], ["O", "4e", 0.3667, 0.504, 0.732], ["O", "4e", 0.4046, 0.6661, 0.9328], ["O", "4e", 0.4214, 0.244, 0.8692], ["O", "4e", 0.4266, 0.5814, 0.4617]]}}, "values": {"formation_energy_eV_per_atom": -1.788, "energy_above_hull_meV_per_atom": 1, "cohesive_energy_eV_per_atom": 4.63, "band_gap_eV": 2.45, "gap_is_direct": false, "least_direct_gap_eV": 2.48, "density_g_per_cm3": 3.84, "volume_Å3_per_atom": 15.69, "magnetic_order": "none", "formation_energy_with_spin_orbit_eV_per_atom": -1.758, "band_gap_with_spin_orbit_eV": 2.39, "least_direct_gap_with_spin_orbit_eV": 2.42, "dimensions_of_bonding": 3, "is_polar": false, "nearest_neighbours_Å": {"Cr–O": 1.57, "Bi–O": 2.35, "Rb–O": 3.01}, "neighbours": {"Rb": "11 O at 3.01 to 3.65 Å [2 more O at 3.85 to 3.93 Å]", "Bi": "8 O at 2.35 to 2.51 Å", "Cr1, Cr2, Cr3 and Cr4": "4 O at 1.57 to 1.75 Å [CrO₄ tetrahedron, uneven bonds]", "O1": "1 Cr at 1.58 Å and 2 Rb at 3.07 and 3.40 Å", "O2 and O4": "1 Cr at 1.58 Å and 2 Rb (1 at 3.03 to 3.10 and 1 at 3.54 to 3.65 Å)", "O3": "1 Cr at 1.57 Å and 1 Rb at 3.01 Å", "O5 and O10": "2 Cr at 1.74 to 1.75 Å (135 to 142° apart)", "O6, O7, O8 and O9": "1 Cr at 1.63 to 1.65 Å, 1 Bi at 2.35 to 2.47 Å (Cr–O–Bi 134 to 149°) and 1 Rb at 3.02 to 3.19 Å", "O11, O12, O13 and O14": "1 Cr at 1.61 to 1.63 Å and 1 Bi at 2.36 to 2.51 Å (Cr–O–Bi 144 to 151°)"}, "shortest_distances_of_other_pairs_Å": {"Cr–Cr": 3.24, "Bi–Cr": 3.71, "Rb–Cr": 3.74}, "lowest_mixture_of_other_formulas": [{"formula": "RbCr3O8", "space_group": "C2/m", "share_of_atoms": 0.4, "formation_energy_eV_per_atom": -2.067, "structure_is_from": "the Materials Project"}, {"formula": "Bi2Cr4O15", "space_group": "P-1", "share_of_atoms": 0.35, "formation_energy_eV_per_atom": -1.683}, {"formula": "RbBiCr2O8", "space_group": "Pnna", "share_of_atoms": 0.2, "formation_energy_eV_per_atom": -1.856, "structure_is_from": "the Materials Project"}, {"formula": "O2", "space_group": "C2/m", "share_of_atoms": 0.05, "formation_energy_eV_per_atom": -0.028, "structure_is_from": "the Materials Project"}], "energy_above_that_mixture_meV_per_atom": 1}, "measured": ["Measured at an unlisted temperature: a = 8.813 Å, b = 17.069 Å, c = 8.340 Å and β = 91.47° (Acta Crystallographica C 40, 220, 1984; COD 2020377). The relaxed volume is 0.1% larger. In the measured cell, the relaxed fractional coordinates put every atom within 0.11 Å of its measured place.", "Measured: volume 15.68 Å³/atom (diffraction)."], "notes_on_the_results": {"notes": ["DFT reaches this structure both by itself and after a learned potential has taken the relaxation's first steps. No distortion of lower symmetry was looked for, except any that an order of spins or orbitals brings, so the crystal may be unstable against one.", "Through its 8 O, Bi shares corners with 8 Cr. Through its 4 O, each Cr shares corners with 2 Bi and 1 Cr (Cr–O–Cr 135 to 142°). That count leaves out Rb.", "The formation energy is relative to bcc Rb, rhombohedral Bi, antiferromagnetic bcc Cr and O₂ molecules.", "The relaxed crystal is itself among the listed phases, one from the Materials Project, and the Materials Project or the COD lists a sample in its space group.", "No moments survive from a start with parallel spins.", "The band gap is indirect, from the zone-boundary point k = (0.5, 0.5, −0.5) to the zone-boundary point k = (0.5, 0, 0). The least direct gap lies at a point near k = (0.5, 0, −0.33). Here k is in the reciprocal axes of the conventional cell.", "Without spin–orbit coupling, a wide gap in r²SCAN of an oxide of Bi is typically within about 10% of the measured edge of absorption."]}, "run_times": {"relaxation_and_ground_state": ["The learned potential PET-OMat, first guess at the structure, which DFT may not use (80 atoms): 28 s on 4 vCPUs (AMD EPYC).", "r²SCAN single point, 4 runs (80 atoms): from 12 s (6 k-points) to 39 s (40 k-points) on 16 vCPUs (AMD EPYC), summing to 1.7 min.", "r²SCAN relaxation, 2 runs (80 atoms): 18 s (6 k-points, 8 steps) and 58 s (8 k-points, 9 steps) on 16 vCPUs (AMD EPYC).", "r²SCAN single point with band energies, 2 runs (80 atoms, 8 k-points): 41 s (bands at 35 k-points) and 51 s (bands at 36 k-points) on 16 vCPUs.", "r²SCAN+SOC single point with band energies (80 atoms, 6 k-points, bands at 13 k-points): 1.7 min on 16 vCPUs (AMD EPYC).", "Together these used 1.7 vCPU-hours."]}}